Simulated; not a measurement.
{"formula": "GeS2", "space_group": "I4_1/acd", "property": "point defect", "of": {"defect": "Ge vacancy"}, "method": {"name": "r²SCAN+rVV10 supercell at one k-point, searched from several starting structures in PBEsol, corrected for its size, and set against HSE06's band edges", "program": "VASP 6.6.1, with our DFT code for the band edges and the permittivity, and pydefect 0.10.1 for the correction", "known_error": "This sort of defect wasn't checked systematically, but donors' levels deeper than 0.1 eV were 0.4 eV from measured ones on average, and anion vacancies' 0.6 eV; formation energies were 0.5 eV off for Schottky and Frenkel pairs, nearly all in halides, and a like calculation of neutral oxygen vacancies was 0.8 eV off."}, "notes": ["Charges from +2 to −4 were calculated, in a supercell of 48 atoms whose images lie 11.0 Å apart. There, at one mean-value k-point, away from Γ, VASP relaxed 56 defect structures with PBEsol, and then, with r²SCAN+rVV10, the best at each charge that the defect held. A relaxation stops, often at its first step in the second functional, once it is predicted to gain under 4 meV more in the first or 8 meV in the second, and that gain is counted. One that runs out of steps may have up to 50 meV left. The size correction (after Kumagai and Oba) uses a static permittivity of 6.4 to 6.8 by axis.", "Only the nearest neighbours are listed, so longer bonds may be left out.", "The remaining notes are on the crystal's structure and ground state.", "The gap in r²SCAN+rVV10 is typically 20 to 30% too narrow, by our tests."], "caution": "Some of these results are doubtful; see the notes after them.", "values": {"stable_charges": null, "transition_levels": null, "formation_energy_with_fermi_level_at_valence_band_top_eV": null, "formation_energy_with_fermi_level_in_mid_gap_eV": null}, "structure": {"origin_choice": 2, "cell": {"a": 11.046, "c": 18.837}, "sites": [["Ge", "32g", 0.0943, 0.1247, 0.3109], ["S", "16d", 0, 0.25, 0.0137], ["S", "16e", 0.2125, 0, 0.25], ["S", "32g", 0.0307, 0.0136, 0.8759]], "relaxed_in": "r²SCAN+rVV10", "starting_structure": "a calculated one from the Materials Project"}, "ground_state": {"method": "r²SCAN+rVV10", "program": "our DFT code", "energy_above_hull_meV_per_atom": 0, "magnetic_order": "none"}, "notes_on_the_results": {"notes": ["The band edges are HSE06's, by our DFT code, 3.4 eV apart. Aligned by the mean electrostatic potential, HSE06's valence-band top lies 0.47 eV below r²SCAN+rVV10's, and its conduction-band bottom 0.31 eV above r²SCAN+rVV10's, whose gap is 2.58 eV with the supercell's settings. Unless it is said below, a deep level stays put while those edges move, so its depth changes by that edge's shift.", "The defect's levels aren't settled, since at a charge of −4 the whole cell rearranged. Started from the same rearrangement, the perfect supercell gains nothing that matters in PBEsol, so the rearrangement is the defect's own, and reaches too far for this cell.", "The study goes on without counting those runs of the defect, so none of the numbers below is settled. As the Fermi level rises through the gap, the defect's charge goes from +2 to +1, then 0, then −1, then −2. (+2/+1) lies 1.00 eV above the valence-band top and 2.36 eV below the conduction-band bottom. (+1/0) lies 1.01 eV above the valence-band top and 2.35 eV below the conduction-band bottom. (0/−1) lies 2.30 eV above the valence-band top and 1.06 eV below the conduction-band bottom. (−1/−2) lies 2.41 eV above the valence-band top and 0.94 eV below the conduction-band bottom.", "At a charge of −2, one S atom nearby moves 2.5 Å, into the empty site, and then has 2 S at 2.08 to 2.10 Å. At a charge of −1, with one unpaired electron and 65% of the atoms' spin on one Ge and two S, one S atom nearby moves 1.9 Å, into the empty site, and then has 2 S at 2.05 Å. At a charge of 0, one S atom nearby moves 1.5 Å towards the site, and then has 2 S at 2.04 Å. At a charge of +1, with one unpaired electron and 66% of the atoms' spin on one S, one S atom nearby moves 1.6 Å towards the site, and then has 2 S at 2.05 Å. At a charge of +2, one S atom nearby moves 1.7 Å towards the site, and then has 2 S at 2.04 Å, while one other S atom moves 1.2 Å, and 5 atoms have between them formed 3 S–S bonds of 2.05 Å.", "Formation energy, not settled: 2.06 eV with the Fermi level in mid-gap (0.05 eV at the valence-band top and 0.05 eV at the conduction-band bottom), under the conditions of growth that favour the defect most, with a chemical potential, counted from the element at 0 K, of −1.19 eV for Ge, in equilibrium with elemental S. Under the conditions that favour it least, it costs 1.19 eV more.", "At a charge of −1 the defect can capture a hole from the valence-band top, which frees 2.30 eV. Its luminescence isn't settled, since its levels aren't, so these numbers are only for information. The atoms then move, by 6.7 amu^½ Å in mass-weighted distance, and give 0.64 eV to phonons, so the emission peaks at 1.66 eV. Of that relaxation, 0.07 eV is the correction for the cell's size, mostly for the ions' polarisation beyond it. The motion and its forces are only those within the cell. By the forces that set off that motion, the phonons' mean energy is 24 meV, and so the Huang–Rhys factor is 27. That makes the band 0.29 eV wide at half its height in the cold, and 0.44 eV at 300 K. The two states' parabolas cross 1.1 eV up, which is the classical barrier to capture without light. Any error in HSE06's gap passes into these energies.", "At a charge of +2 and −4 at least one starting structure didn't settle, or rearranged the whole cell, and is left out. At a charge of −2 or above, the vacancy's holes can bond the anions around it in many ways. So further starting structures brought those anions together, or moved one towards the empty site. The most promising new structures, if any, were also relaxed in r²SCAN+rVV10, and count where it finds them clearly lower. A still lower one isn't ruled out.", "These further numbers aren't settled. Another state at a charge of −4 isn't counted, since the whole cell rearranged. If it is counted, then by r²SCAN+rVV10's own states, at +2, +1, 0, −1, −2, −3 and −4, the uncounted state at a charge of −4 misses being stable by 0.64 eV.", "Another form of this crystal is 2 meV per atom lower, so this one may be unstable to a distortion that this supercell can't hold."]}, "run_times": {"this_property": ["Our DFT code, r²SCAN single point (48 atoms, 2×2×2 k-mesh): 22 s on 4 vCPUs (AMD EPYC).", "Our DFT code, r²SCAN single point (48 atoms, 32 k-points): 20 s on 16 vCPUs (AMD EPYC).", "Our DFT code, r²SCAN single point with band energies, 4 runs (48 atoms): from 15 s (16 k-points, bands at 4 k-points) to 40 s (2×2×2 k-mesh, bands at 31 k-points) on 16 vCPUs (AMD EPYC), summing to 99 s.", "Our DFT code, HSE06 single point with band energies (48 atoms, 9 k-points, bands at 2 k-points): 3.8 min on 32 vCPUs (AMD EPYC).", "Our DFT code, r²SCAN DFPT Γ-point phonons, permittivity and Born charges with their ground state (48 atoms, 16 k-points, further k-points of its own for the field's response): 4.5 min on 16 vCPUs (AMD EPYC).", "pydefect, finite-size charge corrections, 55 runs: 2 to 3 s each on 4 vCPUs, summing to 2.0 min.", "Its runs, timed or not, include those on the perfect crystal, and any on an element, but not those behind its hull of competing phases."]}}